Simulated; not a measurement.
{"material": "amorphous SiO₂/largely crystalline HfO₂ with an oxide layer of 50% Al and 50% Ga", "family": "dipole layers between amorphous silica and largely crystalline hafnia", "design": {"dopant": "Ga", "codopant": "Al", "share": 50}, "added_cations_1e14_per_cm2": {"Al": 3.63, "Ga": 3.63}, "method": "Learned potentials made this structure. NEP89 quenched the two films, and PET-MAD relaxed them, and then, with every mass set to 25 u, melted the middle of the stack at 5000 K, held it at 3200 K for 4.5 ps, cooled it to 1400 K in 9 ps and then to 100 K, and relaxed it. r²SCAN at 500 eV (PAW, Γ point, dipole correction) then relaxed it for up to 12 steps, towards 0.12 eV/Å. Atoms tagged 0 stayed where the potentials put them, and those tagged 2 moved as one body. The undoped stacks' and crystalline oxides' values were calculated beforehand in the DFT code, with the same PAW files. A threshold shift is the vacuum step of a blank, which is the same stack with a layer of HfO₂, less this stack's.", "check_against_measurements": "This method missed its check: for six elements, differences between mean shifts were 0.32 V off, where 0.25 was allowed and predicting no change gives 0.44. That supports a large change's direction, and not its size. The other quantities are unchecked. Measured with Al alone, in other stacks: +40 mV for each 10¹⁴/cm² (Suarez-Segovia et al., IEEE Electron Device Letters), and +0.12 V for 0.56 nm of its oxide (Zheng et al., IEEE Transactions on Electron Devices, 2022). No measured shift was compared for Ga.", "limits": "There is no silicon channel, gate metal or fixed charge, and the layer was put at the interface by hand. The potentials have no explicit long-range electrostatics. PET-MAD's energies favour large dipoles more than r²SCAN's do, so it probably exaggerates differences between layers. The slab's free faces can set its gap. The melt's height is fixed by an assumed volume for each oxide, which the added thickness mostly repeats.", "note": "This is one small glass. Its step scatters from glass to glass by 0.6 to 1.2 V, depending on the layer, so only the mean of many is a prediction. A state's shares are as the DFT code divides it among the atoms, and another division would give other shares.", "zero_of_the_shifts": "The blank only adds HfO₂ to HfO₂, which should shift nothing, yet its vacuum step lies 0.26 ± 0.05 V from that of the stack with no layer, for an unknown cause. So the zero of these shifts is unsure by about that much, and those from the blank were mostly more negative than the measured ones.", "threshold_shift_of_all_cells_V": {"mean": 0.173, "standard_error": 0.076, "cells": 128, "mean_from_the_stack_with_no_layer": 0.437}, "r2SCAN": {"vacuum_step_hafnia_less_silica_eV": -3.123, "slab_gap_eV": 3.404, "highest_filled_state_shares": {"Si": 0.03, "O": 0.96, "Hf": 0.0, "Al": 0.0, "Ga": 0.01}, "lowest_empty_state_shares": {"Si": 0.0, "O": 0.4, "Hf": 0.6, "Al": 0.0, "Ga": 0.0}, "threshold_shift_V": 1.727, "largest_force_left_eV_per_angstrom": 0.099, "dopants": {"Al": {"effective_coordination_number": 4.27, "oxygen_bond_angstrom": 1.801, "share_of_its_oxygens_on_Si": 0.33, "share_of_its_oxygens_on_Hf": 0.61}, "Ga": {"effective_coordination_number": 3.46, "oxygen_bond_angstrom": 1.816, "share_of_its_oxygens_on_Si": 0.33, "share_of_its_oxygens_on_Hf": 0.53}}, "Si_O_Si_bridges": 42, "oxygens_on_one_Si": 12, "O_O_bonds": 0}, "structure_from_the_learned_potentials": {"cell_angstrom": [10.5, 10.5, 29.0], "elements": "Si O O Si O O O O O O O O O O Si O O O O Si O Si O Si O O O Si O O Si O Si Si O O O O O Si O O Si Si Si Si Si O O O O O O Si Si O O O Si Si Si Si O O O O O O Si Si O O O O Hf O O Hf Hf O O Hf O O O O O Hf Hf O O Hf Hf O O Hf O O O O O Hf O O O Hf Hf Hf O O Hf O O O Hf O O O O O O O O Hf O Hf Hf Hf Hf O O O O O O O O Hf Hf Hf Hf O O O O Al Al Ga O O Ga Ga O O O O Ga O O O Al Al O O", "tags": "10011111001101001000000010101101100110010001010000011001001111001111100122122122222111111222112121112121222112121222112211221121211122121222111111111111111111111111", "positions_angstrom": [[5.512, 5.172, 10.109], [6.033, 1.217, 6.535], [3.886, 8.082, 8.851], [3.184, 3.327, 11.287], [0.993, 1.329, 12.232], [0.498, 6.509, 12.047], [10.059, 0.41, 10.154], [6.917, 4.534, 10.683], [4.447, 2.524, 8.261], [1.002, 2.716, 5.498], [3.978, 2.736, 12.567], [7.867, 2.438, 11.876], [8.086, 0.843, 8.221], [1.553, 7.82, 10.01], [3.244, 1.565, 8.791], [6.092, 9.52, 8.067], [1.78, 4.145, 11.662], [9.304, 9.105, 8.27], [6.905, 5.936, 6.263], [1.547, 9.244, 6.102], [5.449, 5.414, 8.514], [9.769, 4.477, 8.731], [0.288, 3.91, 7.63], [2.596, 6.413, 6.225], [7.572, 1.652, 14.439], [10.462, 9.365, 5.823], [7.815, 9.694, 10.365], [6.982, 0.121, 7.237], [6.824, 8.334, 12.459], [4.214, 4.314, 10.538], [2.14, 1.703, 6.113], [9.484, 4.426, 11.882], [6.619, 9.575, 11.452], [4.805, 9.402, 9.038], [7.857, 9.764, 6.169], [8.933, 3.367, 9.561], [2.752, 7.593, 12.412], [8.753, 5.523, 8.04], [1.642, 5.239, 5.627], [0.154, 10.244, 15.544], [5.622, 3.816, 6.362], [9.032, 7.354, 6.206], [8.516, 5.862, 6.476], [7.804, 1.21, 12.927], [4.952, 2.414, 6.711], [10.461, 0.194, 11.742], [9.152, 8.893, 6.634], [4.192, 6.049, 6.205], [2.104, 0.169, 5.561], [2.278, 7.878, 5.52], [9.487, 4.816, 5.615], [2.845, 2.1, 10.254], [0.616, 9.217, 11.925], [5.515, 5.344, 6.878], [2.284, 7.912, 8.602], [5.245, 9.517, 10.585], [2.138, 6.531, 7.78], [2.01, 1.713, 7.749], [8.84, 10.301, 9.277], [1.375, 7.825, 11.616], [0.421, 5.039, 11.369], [8.275, 3.706, 11.019], [3.814, 0.082, 8.629], [1.738, 9.137, 7.705], [0.243, 5.233, 9.777], [9.125, 0.29, 12.676], [5.417, 6.618, 10.773], [6.512, 0.367, 12.419], [3.138, 9.997, 15.347], [0.465, 4.179, 6.04], [3.65, 2.209, 5.763], [3.046, 0.704, 14.244], [7.252, 10.123, 23.436], [2.004, 3.112, 23.453], [7.495, 8.487, 19.416], [2.004, 10.117, 23.441], [4.447, 6.609, 23.502], [2.23, 8.318, 19.354], [5.876, 3.112, 21.961], [9.691, 3.116, 23.499], [7.251, 3.12, 23.429], [0.631, 10.118, 21.969], [9.693, 6.619, 23.493], [8.935, 5.067, 18.078], [8.489, 10.324, 19.223], [8.636, 3.037, 19.704], [3.249, 10.332, 19.166], [4.706, 3.213, 17.844], [7.39, 4.738, 19.373], [2.004, 6.619, 23.451], [4.447, 3.107, 23.497], [0.633, 3.118, 21.978], [2.329, 4.904, 19.466], [6.007, 4.876, 17.863], [10.016, 4.867, 21.684], [4.876, 9.907, 18.043], [2.04, 8.365, 21.489], [0.842, 9.91, 19.788], [6.077, 10.122, 19.818], [4.851, 6.307, 13.858], [7.288, 8.366, 21.484], [1.157, 7.718, 15.808], [10.015, 8.368, 21.678], [0.914, 6.563, 19.872], [2.043, 4.87, 21.496], [8.546, 8.367, 23.066], [3.296, 1.36, 23.074], [7.261, 1.492, 19.232], [3.49, 3.157, 19.579], [7.29, 4.875, 21.48], [2.173, 1.581, 19.262], [4.447, 10.11, 23.5], [6.321, 6.582, 19.805], [9.693, 10.117, 23.492], [8.543, 1.367, 23.063], [7.287, 1.368, 21.478], [2.765, 2.59, 17.29], [3.506, 5.082, 17.555], [10.015, 1.37, 21.679], [4.76, 1.36, 21.678], [3.652, 8.199, 17.839], [5.267, 2.85, 15.716], [4.765, 4.863, 21.687], [3.296, 8.359, 23.075], [6.086, 3.185, 19.765], [4.893, 6.609, 18.237], [8.543, 4.867, 23.066], [9.98, 3.207, 18.189], [5.878, 10.113, 21.967], [0.898, 3.22, 19.844], [5.563, 1.372, 18.038], [1.016, 7.864, 17.811], [2.04, 1.372, 21.49], [4.764, 8.361, 21.684], [6.179, 8.274, 17.868], [7.253, 6.618, 23.445], [0.448, 1.422, 18.151], [0.634, 6.618, 21.975], [5.882, 6.613, 21.972], [3.299, 4.86, 23.08], [1.93, 4.218, 16.194], [1.726, 9.986, 16.235], [0.236, 1.163, 14.877], [7.656, 4.395, 15.312], [10.458, 3.696, 16.143], [1.513, 1.671, 13.827], [10.303, 6.489, 18.247], [5.695, 6.981, 12.472], [3.044, 8.427, 14.905], [0.138, 8.89, 14.635], [9.112, 5.037, 15.981], [4.107, 2.431, 14.329], [0.948, 4.923, 17.988], [9.653, 9.911, 16.749], [3.537, 6.57, 19.733], [10.08, 6.523, 16.293], [10.133, 10.256, 18.439], [2.312, 3.115, 14.568], [9.023, 7.489, 18.934], [7.974, 2.368, 17.366], [7.191, 2.756, 15.702], [3.267, 6.936, 13.928], [2.148, 6.032, 15.087], [4.467, 10.302, 16.154]]}, "structure_after_r2SCAN": {"cell_angstrom": [10.5, 10.5, 29.0], "elements": "Si O O Si O O O O O O O O O O Si O O O O Si O Si O Si O O O Si O O Si O Si Si O O O O O Si O O Si Si Si Si Si O O O O O O Si Si O O O Si Si Si Si O O O O O O Si Si O O O O Hf O O Hf Hf O O Hf O O O O O Hf Hf O O Hf Hf O O Hf O O O O O Hf O O O Hf Hf Hf O O Hf O O O Hf O O O O O O O O Hf O Hf Hf Hf Hf O O O O O O O O Hf Hf Hf Hf O O O O Al Al Ga O O Ga Ga O O O O Ga O O O Al Al O O", "tags": "10011111001101001000000010101101100110010001010000011001001111001111100122122122222111111222112121112121222112121222112211221121211122121222111111111111111111111111", "positions_angstrom": [[5.481, 5.197, 10.109], [6.033, 1.217, 6.535], [3.886, 8.082, 8.851], [3.135, 3.363, 11.249], [0.835, 1.418, 12.224], [0.458, 6.564, 12.032], [9.979, 0.463, 10.16], [6.902, 4.604, 10.685], [4.447, 2.524, 8.261], [1.002, 2.716, 5.498], [3.893, 2.846, 12.585], [7.802, 2.526, 11.904], [8.086, 0.843, 8.221], [1.511, 7.868, 9.994], [3.244, 1.565, 8.791], [6.092, 9.52, 8.067], [1.742, 4.19, 11.645], [9.304, 9.105, 8.27], [6.905, 5.936, 6.263], [1.547, 9.244, 6.102], [5.449, 5.414, 8.514], [9.769, 4.477, 8.731], [0.288, 3.91, 7.63], [2.596, 6.413, 6.225], [7.361, 1.755, 14.427], [10.462, 9.365, 5.823], [7.799, 9.667, 10.379], [6.982, 0.121, 7.237], [6.74, 8.368, 12.495], [4.187, 4.314, 10.499], [2.14, 1.703, 6.113], [9.468, 4.466, 11.886], [6.589, 9.592, 11.453], [4.805, 9.402, 9.038], [7.857, 9.764, 6.169], [8.927, 3.386, 9.584], [2.655, 7.757, 12.407], [8.753, 5.523, 8.04], [1.642, 5.239, 5.627], [-0.136, 10.488, 15.502], [5.622, 3.816, 6.362], [9.032, 7.354, 6.206], [8.516, 5.862, 6.476], [7.681, 1.287, 12.922], [4.952, 2.414, 6.711], [10.334, 0.253, 11.743], [9.152, 8.893, 6.634], [4.192, 6.049, 6.205], [2.104, 0.169, 5.561], [2.278, 7.878, 5.52], [9.487, 4.816, 5.615], [2.826, 2.099, 10.259], [0.488, 9.273, 11.912], [5.515, 5.344, 6.878], [2.284, 7.912, 8.602], [5.221, 9.507, 10.589], [2.138, 6.531, 7.78], [2.01, 1.713, 7.749], [8.807, 10.29, 9.272], [1.285, 7.91, 11.58], [0.391, 5.09, 11.351], [8.247, 3.763, 11.018], [3.814, 0.082, 8.629], [1.738, 9.137, 7.705], [0.223, 5.271, 9.767], [9.008, 0.361, 12.703], [5.312, 6.613, 10.828], [6.436, 0.419, 12.369], [2.846, 10.188, 15.334], [0.465, 4.179, 6.04], [3.65, 2.209, 5.763], [2.768, 0.894, 14.243], [6.904, 10.37, 23.386], [1.656, 3.359, 23.403], [7.152, 8.723, 19.359], [1.657, 10.364, 23.391], [4.1, 6.856, 23.452], [1.866, 8.56, 19.299], [5.529, 3.359, 21.911], [9.344, 3.363, 23.449], [6.904, 3.366, 23.379], [0.284, 10.364, 21.919], [9.346, 6.866, 23.443], [8.608, 5.315, 18.039], [8.14, 10.564, 19.167], [8.289, 3.287, 19.655], [2.881, 10.585, 19.124], [4.402, 3.454, 17.807], [7.055, 4.986, 19.324], [1.656, 6.866, 23.401], [4.1, 3.354, 23.447], [0.286, 3.366, 21.928], [1.983, 5.144, 19.408], [5.683, 5.124, 17.825], [9.669, 5.114, 21.634], [4.528, 10.147, 18.026], [1.693, 8.612, 21.439], [0.464, 10.113, 19.741], [5.734, 10.35, 19.787], [4.66, 6.529, 13.944], [6.941, 8.614, 21.434], [0.829, 7.931, 15.732], [9.667, 8.615, 21.628], [0.548, 6.802, 19.818], [1.696, 5.116, 21.446], [8.199, 8.614, 23.016], [2.948, 1.607, 23.024], [6.93, 1.732, 19.186], [3.157, 3.415, 19.543], [6.942, 5.122, 21.43], [1.846, 1.85, 19.184], [4.099, 10.356, 23.45], [5.977, 6.828, 19.766], [9.346, 10.364, 23.442], [8.196, 1.614, 23.013], [6.939, 1.615, 21.428], [2.436, 2.812, 17.276], [3.181, 5.303, 17.501], [9.668, 1.617, 21.629], [4.413, 1.607, 21.628], [3.307, 8.447, 17.826], [5.005, 3.016, 15.719], [4.418, 5.11, 21.636], [2.948, 8.606, 23.025], [5.747, 3.437, 19.718], [4.546, 6.852, 18.196], [8.196, 5.114, 23.016], [9.64, 3.442, 18.134], [5.53, 10.36, 21.917], [0.553, 3.478, 19.789], [5.221, 1.604, 18.034], [0.695, 8.068, 17.737], [1.692, 1.619, 21.44], [4.416, 8.608, 21.634], [5.83, 8.516, 17.836], [6.906, 6.865, 23.395], [0.096, 1.656, 18.12], [0.287, 6.865, 21.924], [5.535, 6.86, 21.922], [2.951, 5.107, 23.03], [1.617, 4.442, 16.125], [1.426, 10.191, 16.214], [-0.017, 1.424, 14.876], [7.357, 4.548, 15.247], [10.148, 3.926, 16.087], [1.262, 1.873, 13.802], [9.963, 6.73, 18.166], [5.523, 7.082, 12.501], [2.758, 8.617, 14.909], [-0.138, 9.147, 14.575], [8.79, 5.246, 15.901], [3.865, 2.575, 14.332], [0.621, 5.172, 17.919], [9.336, 10.154, 16.686], [3.189, 6.805, 19.687], [9.734, 6.75, 16.212], [9.783, 10.483, 18.379], [2.078, 3.316, 14.54], [8.688, 7.754, 18.848], [7.658, 2.58, 17.33], [6.92, 2.902, 15.635], [3.064, 7.128, 13.95], [1.865, 6.239, 15.053], [4.18, 10.505, 16.131]]}, "run_times": ["melt and quench of 2 cells with the learned potential PET-MAD, 64 runs (164 atoms): 2,013 to 5,082 s each on 4 vCPUs (AMD EPYC, Intel Xeon).", "r²SCAN relaxation, 128 runs (164 atoms): 107 to 628 s each on 16 vCPUs (AMD EPYC, Intel Xeon).", "HSE06 single point, 4 runs (164 atoms): 346 to 918 s each on 16 vCPUs (AMD EPYC, Intel Xeon)."]}